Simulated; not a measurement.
{"formula": "CaBi4S7", "space_group": "Cm", "property": "refractive index and optical absorption", "method": {"name": "r²SCAN with spin–orbit coupling, by independent particles, with the shift that would give HSE06's gap without the coupling, and without excitons, local fields or phonons", "program": "dft", "known_error": "In our tests it missed 15 measured gaps of compounds of Tl, Pb or Bi by 0.4 eV on average, mostly too low, and eight refractive indices were 4% too high."}, "notes": ["Each transition is smeared by 0.1 eV, which limits how well an onset is placed.", "The remaining notes are on the crystal's structure and ground state.", "Without spin–orbit coupling, the gap in r²SCAN+rVV10 of a compound of Pb, Bi or Po can be far wider than the real one, as it is in PbTe and Bi₂Te₃.", "With spin–orbit coupling a gap in r²SCAN+rVV10 is usually too narrow, so it needn't be nearer the real one than the gap without."], "caution": "Some of these results are doubtful; see the notes after them.", "values": {"refractive_index_at_long_wavelengths": 3.38, "electronic_permittivity": 11.5, "refractive_index_at_589_nm": 4.08, "refractive_index_at_589_nm_by_polarisation": {"at 7° from c": 3.87, "nearly perpendicular to the bc plane": 4.08, "along b": 4.31}, "birefringence_at_long_wavelengths": 0.351, "birefringence_at_589_nm": 0.439, "abbe_number": null, "onset_of_direct_absorption_at_1_per_μm_eV": 1.17, "onset_above_band_gap_eV": 0.13, "onset_of_direct_absorption_at_10_per_μm_eV": 1.86, "direct_absorption_at_589_nm_per_μm": 14, "efficiency_of_an_ideal_solar_cell_0.5_μm_thick_by_direct_absorption_percent": 27.3}, "structure": {"cell": {"a": 13.419, "b": 3.987, "c": 11.855, "beta": 104.1}, "sites": [["Ca", "2a", 0, 0, 0], ["Bi", "2a", 0.1259, 0, 0.4453], ["Bi", "2a", 0.2505, 0, 0.8616], ["Bi", "2a", 0.425, 0, 0.5844], ["Bi", "2a", 0.767, 0, 0.1867], ["S", "2a", 0.0703, 0, 0.656], ["S", "2a", 0.1399, 0, 0.2152], ["S", "2a", 0.3804, 0, 0.072], ["S", "2a", 0.4801, 0, 0.3836], ["S", "2a", 0.6421, 0, 0.9705], ["S", "2a", 0.7868, 0, 0.4591], ["S", "2a", 0.8569, 0, 0.7868]], "relaxed_in": "r²SCAN+rVV10", "starting_structure": "a calculated one from the Alexandria database"}, "ground_state": {"method": "r²SCAN+rVV10", "program": "dft", "energy_above_hull_meV_per_atom": 24, "magnetic_order": "none"}, "notes_on_the_results": {"notes": ["Every transition is moved up by 0.31 eV, which without the coupling would make the least direct gap 1.72 eV, as in HSE06. The coupling narrows r²SCAN's least direct gap by 0.63 eV, to 0.77 eV, which the shift makes 1.08 eV. It narrows r²SCAN's band gap by 0.68 eV, and the same change turns the 1.71 eV in HSE06 into 1.04 eV.", "Some polarisation reaches 1 per μm at 1.12 eV, and at 1.61 eV all of them do, a spread of 0.49 eV. The first polarisation lies at 3° from a and the last at 35° from c, 66° apart.", "Up to 8 eV, the mean ε₂, smoothed, has a peak of 15 at 3.0 eV.", "Light of 589 nm lies above the direct gap, so the index there is the real part of a complex one, which we haven't tested and which can change fast with the wavelength. The mean index rises by 0.1827 from 656 to 486 nm, for an Abbe number of 16.9, which doesn't count, since the crystal absorbs at or near those wavelengths.", "Sunlight (AM1.5G) offers 46.3 mA/cm² above the band gap of 1.04 eV, of which a film 500 nm thick on a mirror, with no reflection at its front, absorbs 39.9. With only the radiative loss of a perfect absorber with that gap, a film's efficiency would be 27.3%.", "Without the coupling, by the same functional and shift, absorption would reach 1 per μm at 1.93 eV, which is 0.22 eV above its band gap of 1.71 eV; the spread between polarisations would be 0.44 eV; at 589 nm the absorption would be 1.4 per μm and the index 3.77; a film's efficiency would be 22.3%."]}, "run_times": {"this_property": ["r²SCAN single point, 2 runs (12 atoms): 11 s (36 k-points) and 22 s (150 k-points) on 4 vCPUs (AMD EPYC).", "r²SCAN single point with band energies (12 atoms, 36 k-points, bands at 79 k-points): 13 s on 16 vCPUs (AMD EPYC).", "r²SCAN single point with band energies, 2 runs (12 atoms, 36 k-points): 17 s (bands at 21 k-points) and 18 s (bands at 10 k-points) on 4 vCPUs (AMD EPYC).", "HSE06 single point with band energies (12 atoms, 60 k-points, bands at 4 k-points): 41 s on 16 vCPUs (AMD EPYC).", "r²SCAN+SOC single point with band energies (12 atoms, 36 k-points, with a search for the band edges over many further k-points): 22 s on 16 vCPUs (AMD EPYC).", "r²SCAN+SOC single point with independent-particle optics (12 atoms, 135 k-points, 1,080-point k-mesh for the optics, 122 empty bands): 41 min on 16 vCPUs (AMD EPYC).", "r²SCAN single point with independent-particle optics (12 atoms, 135 k-points, 1,080-point k-mesh for the optics, 61 empty bands): 3.8 min on 16 vCPUs (AMD EPYC).", "r²SCAN single point with independent-particle optics (12 atoms, 80 k-points, 61 empty bands): 12 min on 4 vCPUs (AMD EPYC).", "Together these used 13 vCPU-hours."]}}